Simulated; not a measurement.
{"series": "Guests as interstitials at the coincidence interface of tetragonal MoSi2(110) with two sheets of graphene", "what_changes": "the guest", "about": "These values are gathered from the members' own records, and the series may have further members that aren't given here. A pair of members is compared in the methods that have both. The methods disagree on it if two put it in opposite orders, each by more than any stated margin, and it's otherwise too close to tell if one is within that margin. Signs are counted likewise. A percentage is null where the mean size is within the margin. Agreement between methods doesn't show that they're right.", "quantities": [{"quantity": "segregation energy, in eV: the guest's lowest form at the interface less its lowest in the bulk, so negative where it's bound", "methods_and_checks": ["r²SCAN+rVV10 relaxations, from a learned potential's search, with the other methods as single points on those structures, scaled to their own lattices. They're at 0 K, with one guest in a small periodic cell. A guest is kept to its named sort of site, in the bulk too, though it may prefer another. In our tests on 6 cases at interfaces, twice the area moved the lowest segregation energy by 0.04 eV on average (8% of the mean size, and at most 0.11 eV), and the change in the work of separation by 0.07 eV on average (8% of the mean size, and at most 0.18 eV). Harder searches on other potentials found a form over 0.05 eV lower, in the bulk or at the interface, in none of 20 random cases, and on the faces in 4 of 20. None of those tests had a compound wire or SiO2. An added guest in a conducting compound has many forms. The perfect crystal's energy, from which a segregation energy counts, is corrected to a cell of 432 sites, by a method's own change there, or else by that of r²SCAN (or RPBE, for RPBE+D4). In MoSi2 and WSi2 a defect's energy can converge slowly with the cell's size. So a weak binding's sign may differ at a lower coverage. Too few measurements could be compared to pass or fail our segregation energies at interfaces. Against the only one, a loosely measured enthalpy at Al's interface with Al₂O₃, r²SCAN bound the guest too weakly, by 57% of the measured size."], "members": [{"member": "H as an interstitial", "r²SCAN+rVV10": -1.23, "rev-vdW-DF2": -1.18, "RPBE+D4": -1.06}, {"member": "B as an interstitial", "r²SCAN+rVV10": -1.46, "rev-vdW-DF2": -1.48, "RPBE+D4": -1.37}, {"member": "C as an interstitial", "note": "In RPBE+D4, at the interface, the program questioned a state or an energy (dispersion_reference_change).", "r²SCAN+rVV10": -3.91, "rev-vdW-DF2": -3.5, "RPBE+D4": -3.64}, {"member": "N as an interstitial", "r²SCAN+rVV10": -4.47, "rev-vdW-DF2": -3.82, "RPBE+D4": -4.12}, {"member": "O as an interstitial", "r²SCAN+rVV10": -4.38, "rev-vdW-DF2": -3.86, "RPBE+D4": -4.37}, {"member": "F as an interstitial", "r²SCAN+rVV10": -5.51, "rev-vdW-DF2": -5.16, "RPBE+D4": -5.96}], "agreement": {"margin": 0.05, "all methods": {"on_each_member's_sign": {"agree": 6, "disagree": 0}, "on_each_pair's_order": {"agree": 14, "disagree": 1}}, "rev-vdW-DF2 against r²SCAN+rVV10": {"on_each_member's_sign": {"agree": 6, "disagree": 0}, "on_each_pair's_order": {"agree": 14, "disagree": 0, "too_close_to_tell": 1}, "mean_difference": 0.327, "mean_absolute_difference_as_percent_of_the_mean_size": 9.5, "mean_absolute_difference_in_changes_between_members_as_percent_of_their_mean_size": 15.6}, "RPBE+D4 against r²SCAN+rVV10": {"on_each_member's_sign": {"agree": 6, "disagree": 0}, "on_each_pair's_order": {"agree": 14, "disagree": 1}, "mean_difference": 0.0733, "mean_absolute_difference_as_percent_of_the_mean_size": 6.4, "mean_absolute_difference_in_changes_between_members_as_percent_of_their_mean_size": 15.7}}}, {"quantity": "change in the ideal work of separation, in eV for each guest, when the interface is parted into two free faces, with the guest on the face of the wire", "methods_and_checks": ["r²SCAN+rVV10 relaxations, from a learned potential's search, with the other methods as single points on those structures, scaled to their own lattices. They're at 0 K, with one guest in a small periodic cell. A guest is kept to its named sort of site, in the bulk too, though it may prefer another. In our tests on 6 cases at interfaces, twice the area moved the lowest segregation energy by 0.04 eV on average (8% of the mean size, and at most 0.11 eV), and the change in the work of separation by 0.07 eV on average (8% of the mean size, and at most 0.18 eV). Harder searches on other potentials found a form over 0.05 eV lower, in the bulk or at the interface, in none of 20 random cases, and on the faces in 4 of 20. None of those tests had a compound wire or SiO2. An added guest in a conducting compound has many forms. This sort missed its lab check, of the sign of a guest's effect on adhesion. With the guest in the lowest form that counted on either face, r²SCAN (in some cases r²SCAN+rVV10) had the right sign in 12 of 13 cases where it lowers a measured adhesion, and in 6 of 11 where it raises one (3 of 11 before we found values on oxides' faces unsound, and stopped counting them). With the guest kept on the wire's face those were 9 of 13 and 9 of 11. Most of the measurements are loose, and a bare face can be far more reactive than a real one."], "members": [{"member": "H as an interstitial", "r²SCAN+rVV10": -0.27, "rev-vdW-DF2": -0.23, "RPBE+D4": -0.34}, {"member": "C as an interstitial", "note": "In RPBE+D4, at the interface, the program questioned a state or an energy (dispersion_reference_change). In r²SCAN+rVV10, on the faces, the final single point has forces of up to 0.40 eV/Å, so the form may lie somewhat lower.", "r²SCAN+rVV10": -0.25, "rev-vdW-DF2": -0.2, "RPBE+D4": -0.3}, {"member": "N as an interstitial", "r²SCAN+rVV10": -0.18, "rev-vdW-DF2": -0.17, "RPBE+D4": -0.24}, {"member": "O as an interstitial", "r²SCAN+rVV10": -0.32, "rev-vdW-DF2": -0.3, "RPBE+D4": -0.48}, {"member": "F as an interstitial", "r²SCAN+rVV10": -0.69, "rev-vdW-DF2": -0.67, "RPBE+D4": -1.05}], "agreement": {"margin": 0.05, "all methods": {"on_each_member's_sign": {"agree": 5, "disagree": 0}, "on_each_pair's_order": {"agree": 7, "disagree": 0, "too_close_to_tell": 3}}, "rev-vdW-DF2 against r²SCAN+rVV10": {"on_each_member's_sign": {"agree": 5, "disagree": 0}, "on_each_pair's_order": {"agree": 7, "disagree": 0, "too_close_to_tell": 3}, "mean_difference": 0.028, "mean_absolute_difference_as_percent_of_the_mean_size": 8.2, "mean_absolute_difference_in_changes_between_members_as_percent_of_their_mean_size": 9.2}, "RPBE+D4 against r²SCAN+rVV10": {"on_each_member's_sign": {"agree": 5, "disagree": 0}, "on_each_pair's_order": {"agree": 8, "disagree": 0, "too_close_to_tell": 2}, "mean_difference": -0.14, "mean_absolute_difference_as_percent_of_the_mean_size": 40.9, "mean_absolute_difference_in_changes_between_members_as_percent_of_their_mean_size": 66.1}}}, {"quantity": "change in the ideal work of separation, in eV for each guest, when the interface is parted into two free faces, with the guest on the face of the other material", "methods_and_checks": ["r²SCAN+rVV10 relaxations, from a learned potential's search, with the other methods as single points on those structures, scaled to their own lattices. They're at 0 K, with one guest in a small periodic cell. A guest is kept to its named sort of site, in the bulk too, though it may prefer another. In our tests on 6 cases at interfaces, twice the area moved the lowest segregation energy by 0.04 eV on average (8% of the mean size, and at most 0.11 eV), and the change in the work of separation by 0.07 eV on average (8% of the mean size, and at most 0.18 eV). Harder searches on other potentials found a form over 0.05 eV lower, in the bulk or at the interface, in none of 20 random cases, and on the faces in 4 of 20. None of those tests had a compound wire or SiO2. An added guest in a conducting compound has many forms. This sort missed its lab check, of the sign of a guest's effect on adhesion. With the guest in the lowest form that counted on either face, r²SCAN (in some cases r²SCAN+rVV10) had the right sign in 12 of 13 cases where it lowers a measured adhesion, and in 6 of 11 where it raises one (3 of 11 before we found values on oxides' faces unsound, and stopped counting them). With the guest kept on the wire's face those were 9 of 13 and 9 of 11. Most of the measurements are loose, and a bare face can be far more reactive than a real one."], "members": [{"member": "H as an interstitial", "r²SCAN+rVV10": 1.35, "rev-vdW-DF2": 1.38, "RPBE+D4": 1.46}, {"member": "C as an interstitial", "note": "In RPBE+D4, at the interface, the program questioned a state or an energy (dispersion_reference_change). In r²SCAN+rVV10, on the faces, the final single point has forces of up to 0.40 eV/Å, so the form may lie somewhat lower.", "r²SCAN+rVV10": 5.84, "rev-vdW-DF2": 5.55, "RPBE+D4": 5.65}, {"member": "N as an interstitial", "r²SCAN+rVV10": 5.63, "rev-vdW-DF2": 5.36, "RPBE+D4": 5.5}, {"member": "O as an interstitial", "r²SCAN+rVV10": 4.18, "rev-vdW-DF2": 3.93, "RPBE+D4": 4.05}, {"member": "F as an interstitial", "r²SCAN+rVV10": 2.43, "rev-vdW-DF2": 2.27, "RPBE+D4": 2.01}], "agreement": {"margin": 0.05, "all methods": {"on_each_member's_sign": {"agree": 5, "disagree": 0}, "on_each_pair's_order": {"agree": 10, "disagree": 0}}, "rev-vdW-DF2 against r²SCAN+rVV10": {"on_each_member's_sign": {"agree": 5, "disagree": 0}, "on_each_pair's_order": {"agree": 10, "disagree": 0}, "mean_difference": -0.188, "mean_absolute_difference_as_percent_of_the_mean_size": 5.1, "mean_absolute_difference_in_changes_between_members_as_percent_of_their_mean_size": 6.2}, "RPBE+D4 against r²SCAN+rVV10": {"on_each_member's_sign": {"agree": 5, "disagree": 0}, "on_each_pair's_order": {"agree": 10, "disagree": 0}, "mean_difference": -0.152, "mean_absolute_difference_as_percent_of_the_mean_size": 5.0, "mean_absolute_difference_in_changes_between_members_as_percent_of_their_mean_size": 9.2}}}]}